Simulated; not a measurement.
{"fragment": "AlH(CH3)Br", "formula": "AlCH4Br", "face": "γ-TiAl(110)", "about": "Part of a network of reactions for the thermal atomic layer deposition of TiAl on itself. The slab was cut from the crystal at rev-vdW-DF2's lattice (a = 2.808, c = 4.064 Å), and is 8.4 Å thick, with its lowest 57% of atoms held and Al outermost. Its indices are those of the usual four-atom cell, whose a is √2 times that one. In rev-vdW-DF2 it had the lowest surface energy, by only 1 to 3%, of 8 endings of 5 low-index faces that aren't polar, each in its smallest cell, at chemical potentials midway between those of the film's equilibria with its two neighbouring solids. In rev-vdW-DF2's tests of this slab with Cl, CO and an adatom, a finer k-mesh than the energies' moved an energy of adsorption by up to 0.02 eV (1.3%), a wider cell (where the site was the same) by 0.02 eV (1.4%), and more held layers by 0.09 eV (6.0%), where the percentages are of those energies' mean size. The film is taken to be this form of the crystal, though it may grow in another, or be amorphous. The clean slab has no moment in rev-vdW-DF2, but r²SCAN+rVV10 has a magnetic state that is 5 meV an atom lower, which isn't used.", "method": "Plane-wave PAW DFT. rev-vdW-DF2 made the structures and vibrations, from starts that learned potentials proposed, and r²SCAN+rVV10, optB88-vdW and RPBE are single points on those structures. optB88-vdW is close kin to rev-vdW-DF2, so their agreement shows little, and RPBE has no dispersion, so it binds large fragments too weakly. A star marks what is adsorbed. Each fragment is alone in its cell on a clean face, where a film that grows is crowded and rough. Energies are electronic, with no zero-point energy unless they say so. The slab is Al48Ti36, with its lowest 48 atoms held, in a cell of 1.37 nm² by 25 Å, with a dipole correction. Its k-mesh is 2×2 shifted for structures and 3×3 for energies, which are extrapolated from a Gaussian smearing of 0.2 eV. Each energy had a search for lower electronic states. rev-vdW-DF2's also tested for a magnet, and the other methods have spin only where it found one. Free molecules and solids were relaxed in rev-vdW-DF2 too, in cells and meshes of their own, and each method has one cutoff for them and the slab. Atoms count as bonded within 1.22 times the sum of their covalent radii plus 0.1 Å, and hollows of different stacking aren't told apart. Wavenumbers are with the slab held still, so by the reduced mass the stretch of a bond to one of its atoms is too low, by up to about half where that atom is much the lighter.", "search": "The learned potential PET-MAD relaxed 112 starts, which were made by docking it at random sites. It then tried 64 changes to the lowest. Another learned potential relaxed 144 more starts. DFT relaxed 5 of the proposed structures.", "known_errors": ["Against 9 binding energies of H, O and small molecules on Ru, Rh and Ir, derived from measurements, the mean absolute error was 0.33 eV (29% of the mean size) in rev-vdW-DF2, 0.49 (43%) in r²SCAN+rVV10, 0.33 (29%) in optB88-vdW and 0.29 (25%) in RPBE. In rev-vdW-DF2, all of them were too strong. RPBE's error is mostly that of NH₃ and two alkanes, which it binds too weakly or not at all. In rev-vdW-DF2, 7 differences between them of over 0.2 eV (0.61 on average) were 25% off, and 100% had the right sign. So rev-vdW-DF2 missed our pass mark (0.2 eV and 25%, with differences under 50% off and 85% right in sign). Trends between faces are barely tested. No measured case had a halogen, a precursor or a large ligand, or was on Mo or a compound.", "In all 26 whole reactions that were checked against tabulated enthalpies (of metal halides, carbonyls and RuO₄), all four methods put the way from the gaseous precursor to the film too far uphill, by a mean 1.6 to 1.9 eV a molecule (47% to 57% of the mean size). Their spread doesn't show this error, and how it's shared among the steps is unknown.", "A random 75 early fragments were searched again, about three times as hard and from another seed. In rev-vdW-DF2 that found a state over 0.1 eV lower (3% of a mean formation energy) in 6 of them, by at most 0.8 eV. The larger ones among them had had about 50 to 65 starts on PET-MAD, where later ones have 112."], "first_starts_that_became_something_else_on_PET-MAD": {"Al(CH3)Br* + H*": 29, "AlHBr* + CH3*": 1, "AlH(CH3)* + Br*": 1}, "adsorption_energy_eV": {"reaction": "AlH(CH3)Br(g) → AlH(CH3)Br*", "rev-vdW-DF2": -1.83, "r²SCAN+rVV10": -2.04, "optB88-vdW": -1.81, "RPBE": -1.21, "range": "0.83 eV, 48% of their mean size (0.23 eV without RPBE)", "signs": "agree"}, "formation_energy_eV": {"reaction": "Al(solid) + HBr(g) + CH4(g) → AlH(CH3)Br* + 0.5 H2(g)", "rev-vdW-DF2": -1.85, "r²SCAN+rVV10": -1.98, "optB88-vdW": -2.03, "RPBE": -1.21, "range": "0.82 eV, 46% of their mean size (0.18 eV without RPBE)", "signs": "agree"}, "desorption": {"about": "Whole, by detailed balance with an ideal gas, assuming that every collision sticks with no barrier, on 15 sites a nm². It may react sooner. The adsorbate's atoms vibrate harmonically on a rigid slab, with imaginary modes and those under 50 cm⁻¹ raised to that, which understates the entropy of what is loosely bound.", "°C": [200, 300, 400], "rev-vdW-DF2_zero_point_change_on_adsorbing_eV": 0.03, "free_energy_of_adsorption_at_10_Pa_eV": {"rev-vdW-DF2": [-0.47, -0.19, 0.08], "r²SCAN+rVV10": [-0.67, -0.4, -0.13], "optB88-vdW": [-0.45, -0.18, 0.09], "RPBE": [0.15, 0.42, 0.69]}, "log10_rate_constant_per_s": {"rev-vdW-DF2": [-1.1, 2.1, 4.4], "r²SCAN+rVV10": [-3.3, 0.3, 2.8], "optB88-vdW": [-0.9, 2.3, 4.5], "RPBE": [5.5, 7.5, 9.0], "range": [8.8, 7.2, 6.2], "range_without_RPBE": [2.4, 2.0, 1.7]}}, "in_rev-vdW-DF2": {"bonded": "Al to 4 Al and 1 Ti; Br to 1 Al; H to 1 Al", "bonds_to_the_slab_Å": {"Al1–Al(s)": [2.66, 2.92, 2.94, 3.16], "Al1–Ti(s)": [2.81], "Br2–Al(s)": [2.54], "H7–Al(s)": [1.74]}, "own_bonds_Å": {"Al1–Br2": 2.56, "Al1–C3": 1.98, "C3–H4": 1.1, "C3–H5": 1.1, "C3–H6": 1.1, "Al1–H7": 1.8}, "bader_charge_e": -1.01, "bader_charges_e": {"Al1": 1.39, "Br2": -0.82, "C3": -0.69, "H4": -0.01, "H5": 0.01, "H6": -0.02, "H7": -0.87}, "work_function_eV": {"clean": 4.29, "with_it": 4.58}, "d_band_centre_of_the_bonded_atoms_when_clean_eV": 1.13, "largest_move_of_a_slab_atom_Å": 0.19, "wavenumbers_cm-1": "36 56 88 102 113 145 173 183 249 554 601 640 646 1093 1170 1320 1386 1389 2914 2983 3005", "poses_and_their_eV_above_it_on_the_structures_mesh": [["Al to 4 Al and 1 Ti; Br to 1 Al; H to 1 Al", 0.0], ["Al to 3 Al and 1 Ti; Br to 1 Al; H to 1 Al", 0.01], ["Al to 3 Al and 1 Ti; Br to 1 Al; H to 1 Al", 0.02], ["Al to 2 Al and 2 Ti; Br to 1 Al; H to 1 Ti", 0.03]], "structure_Å": "Al1 0.00 0.00 1.54; Br2 1.85 -1.38 2.66; C3 -0.30 1.32 2.99; H4 0.50 2.07 2.99; H5 -0.31 0.82 3.97; H6 -1.25 1.86 2.87; H7 -1.37 -1.14 1.83; Ti(s) 0.21 0.18 -1.26; Al(s) 2.25 -1.23 0.16; Al(s) -1.92 -1.25 0.18; Al(s) 2.24 1.60 -0.02; Al(s) -1.89 1.59 -0.05"}, "doubts": ["Some of these results are doubtful; see the notes after them."], "notes_on_the_results": {"doubts": ["In DFT 1 of its 5 starts didn't stay whole, and the lowest of those became AlH(CH3)* + Br*, so this minimum may be a high and short-lived one, whose energy is no guide to how strongly the face binds it."]}, "run_times": ["a search for a fragment's poses with the learned potential PET-MAD (91 atoms): 540 s on 16 vCPUs (Intel Xeon).", "relaxations with a learned potential, and not DFT (91 atoms): 20 s on one shared H100.", "rev-vdW-DF2 relaxation of a slab, 6 runs (84 to 91 atoms): 24 to 502 s each on 16 vCPUs (AMD EPYC, Intel Xeon).", "rev-vdW-DF2 single point on a slab, with a search for lower electronic states, 4 runs (84 to 91 atoms): 22 to 1,339 s each on 16 vCPUs (AMD EPYC, Intel Xeon).", "r²SCAN+rVV10 single point on a slab, with a search for lower electronic states, 2 runs (84 to 91 atoms): 85 to 506 s each on 16 vCPUs (AMD EPYC, Intel Xeon).", "optB88-vdW single point on a slab, with a search for lower electronic states, 2 runs (84 to 91 atoms): 35 to 42 s each on 16 vCPUs (AMD EPYC).", "RPBE single point on a slab, with a search for lower electronic states, 2 runs (84 to 91 atoms): 26 to 108 s each on 16 vCPUs (AMD EPYC, Intel Xeon).", "rev-vdW-DF2 force constants of an adsorbate by finite differences in the DFT code, 2 runs (91 atoms): 257 to 282 s each on 16 vCPUs (AMD EPYC)."]}